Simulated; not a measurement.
{"formula": "Ca2Ti7O16", "space_group": "R-3", "property": "refractive index and optical absorption", "method": {"name": "r²SCAN by independent particles, moved to HSE06's gap, without excitons, local fields, phonons or spin–orbit coupling", "program": "dft", "known_error": "In our tests on 54 crystals with direct gaps over 1.2 eV, it missed the refractive index measured below the gap by 3% on average, while Abbe numbers were about a quarter too high, and absorption near the edge was often only half the measured."}, "notes": ["The onsets share the error of HSE06's gap. In our tests on 35 oxides of early transition metals to which it gave over 4 eV, HSE06's gap was always wider than the measured one, mostly an edge of absorption, by 1.0 eV on average.", "Coordinates of k are in the reciprocal axes of the conventional cell.", "The remaining notes are on the crystal's structure and ground state.", "The gap in r²SCAN is typically 20 to 30% too narrow, by our tests."], "values": {"refractive_index_at_long_wavelengths": 2.33, "electronic_permittivity": 5.42, "refractive_index_at_589_nm": 2.41, "refractive_index_at_589_nm_by_polarisation": {"across c": 2.38, "along c": 2.48}, "birefringence_at_long_wavelengths": 0.082, "birefringence_at_589_nm": 0.096, "abbe_number": 21, "onset_of_direct_absorption_at_1_per_μm_eV": 4.35, "onset_above_band_gap_eV": 0.19, "onset_of_direct_absorption_at_10_per_μm_eV": 4.49, "direct_absorption_at_589_nm_per_μm": 0, "efficiency_of_an_ideal_solar_cell_0.5_μm_thick_by_direct_absorption_percent": 0.0}, "structure": {"cell": {"a": 6.033, "c": 24.752}, "sites": [["Ca", "6c", 0, 0, 0.3327], ["Ti", "3a", 0, 0, 0], ["Ti", "18f", 0.0006, 0.3767, 0.1157], ["O", "6c", 0, 0, 0.2341], ["O", "6c", 0, 0, 0.428], ["O", "18f", 0.0087, 0.7285, 0.9573], ["O", "18f", 0.0186, 0.7327, 0.1367]], "relaxed_in": "r²SCAN", "starting_structure": "a guess, made by putting other elements into another crystal's structure, and relaxing or resizing it with learned potentials"}, "ground_state": {"method": "r²SCAN", "program": "dft", "energy_above_hull_meV_per_atom": 43, "magnetic_order": "none"}, "notes_on_the_results": {"notes": ["Every transition is moved up by 1.20 eV, which makes the least direct gap 4.26 eV, as in HSE06. The band gap in HSE06 is 4.16 eV, and without phonons nothing is absorbed between the two.", "The transition across r²SCAN's least direct gap, at a point near k = (0.16, −0.11, 1.44), is forbidden or nearly so: its Kane energy 2|p|²/m is under 0.01 eV. The first transition at that point whose mean Kane energy is 1 eV or more lies 1.88 eV higher.", "The polarisations' onsets lie close together: their spread, from where one reaches 1 per μm to where all do, is 0.05 eV.", "Up to 11 eV, the mean ε₂, smoothed, has peaks of 8.0 at 6.2 eV and 7.4 at 7.5 eV."]}, "run_times": {"this_property": ["HSE06 single point with band energies (25 atoms, 49 k-points, bands at 5 k-points): 28 s on 16 vCPUs (AMD EPYC).", "r²SCAN single point with independent-particle optics, 2 runs (25 atoms, 81 k-points): 26 s (1 k-point for the optics, 81 empty bands) and 7.5 min (108 empty bands) on 4 vCPUs (AMD EPYC).", "Together these used 39 vCPU-minutes."]}}